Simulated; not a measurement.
{"formula": "TlAsSe2", "space_group": "P2_1/c", "property": "the gap and the moments in a hybrid functional", "method": {"name": "a hybrid functional, starting from the crystal as relaxed in r²SCAN+rVV10", "program": "dft", "settings": {"hybrid": "r2SCAN0"}, "run_in": "r²SCAN0", "as_run": ["The DFT code calculated the crystal as relaxed in r²SCAN+rVV10, with no atom moved, in r²SCAN0, which has 25% exact exchange at every range, with the rest of exchange and correlation from r²SCAN."], "in_general": "Bands and any moments are made self-consistent in the hybrid from the ground state's magnetic order, with atoms held and without spin–orbit coupling. The less a crystal screens, the more exact exchange it needs. In our tests against 125 nonmagnetic solids' measured gaps, HSE06 was mostly nearer where PBE0 gave under 5 eV, which averaged 0.5 too wide. PBE0 was nearer above. Beyond 6.5 eV both fell short. The DFT code gives the levels and the moments, and our own scripts find the band edges among them.", "caveats": ["Spin–orbit coupling, which is left out, may narrow this gap. In our tests on 202 insulators with thallium, pooled over methods from PBE and r²SCAN to hybrids and G₀W₀, it took 0.15 eV off the gap in the median, and up to 1.0."]}, "notes": ["The DFT code calculated the crystal as relaxed in r²SCAN+rVV10, with no atom moved, in r²SCAN0, which has 25% exact exchange at every range, with the rest of exchange and correlation from r²SCAN."], "structure": {"cell": {"a": 6.258, "b": 23.682, "c": 12.416, "beta": 107.32}, "sites": [["Tl", "4e", 0.0546, 0.1796, 0.2783], ["Tl", "4e", 0.1395, 0.5655, 0.6044], ["Tl", "4e", 0.1523, 0.0771, 0.6179], ["Tl", "4e", 0.3253, 0.172, 0.9959], ["As", "4e", 0.2198, 0.708, 0.0045], ["As", "4e", 0.3701, 0.6871, 0.7456], ["As", "4e", 0.4038, 0.5538, 0.3561], ["As", "4e", 0.4217, 0.0559, 0.3955], ["Se", "4e", -0.0013, 0.6866, 0.7598], ["Se", "4e", 0.1511, 0.6946, 0.478], ["Se", "4e", 0.2209, 0.0631, 0.1636], ["Se", "4e", 0.2255, 0.5638, 0.1488], ["Se", "4e", 0.3423, 0.044, 0.8705], ["Se", "4e", 0.3464, 0.5432, 0.8877], ["Se", "4e", 0.4344, 0.1929, 0.5485], ["Se", "4e", 0.4402, 0.7145, 0.2153]], "relaxed_in": "r²SCAN+rVV10", "starting_structure": "a measured one from the Crystallography Open Database"}, "values": {"band_gap_by_r²SCAN0_in_eV": 2.2}, "notes_on_the_results": {"notes": ["Band gap (r²SCAN0): 2.20 eV, direct, at a point near k = (0.5, 0.18, 0). Spin–orbit coupling, which is left out, may narrow this gap. In our tests on 202 insulators with thallium, pooled over methods from PBE and r²SCAN to hybrids and G₀W₀, it took 0.15 eV off the gap in the median, and up to 1.0. r²SCAN+rVV10's own gap is 1.16 eV, and direct. Here k is in the reciprocal axes of the conventional cell."]}, "run_times": {"this_calculation": ["r²SCAN0 single point with band energies (64 atoms, 6 k-points, bands at 2 k-points): 4.3 min on 32 vCPUs (Intel Xeon)."]}}